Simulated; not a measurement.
{"formula": "Sr6ZnN", "space_group": "C2/m", "property": "one free layer's structure and bands, and the energy to peel it off the crystal", "method": {"name": "r²SCAN+rVV10", "program": "dft", "known_error": "In our tests its exfoliation energies lay within the wide scatter of measurements for three crystals and 35% under the one measurement for a fourth, and of gapless layers only graphene has been compared, whose work function it put 0.3 eV too low."}, "notes": ["Energies are for each Å² that the layer has in the crystal.", "The layer's values leave out spin–orbit coupling.", "The layer was relaxed with about 14 Å of vacuum between its images, keeping its symmetry, and wasn't tested for distortions or unstable vibrations. Its cell is converged to about 0.3% by its stress, with any steps made between relaxations in fixed cells.", "The space group and the ground state are the bulk crystal's, as are the sizes of the errors in the later notes, though their warnings about the method hold for the layer too."], "caution": "Some of these results are doubtful; see the notes after them.", "values": {"exfoliation_energy_meV_per_Å2": null, "exfoliation_energy_without_relaxing_the_layer_meV_per_Å2": 52.8, "layer_band_gap_eV": null, "layer_spacing_in_the_crystal_Å": 6.05, "shortest_contact_between_layers_Å": 4.25}, "structure": {"free_layer": {"layer_group_in_its_standard_setting": "cmmm", "cell": {"a": 7.174, "b": 7.174, "gamma": 104.91}, "columns": ["element", "x", "y", "height_Å"], "atoms": [["Sr", 0.2845, 0.2845, -1.851], ["Sr", 0.7155, 0.7155, -1.851], ["Sr", 0.2697, 0.7303, 0.0], ["Sr", 0.7303, 0.2697, 0.0], ["Sr", 0.2845, 0.2845, 1.851], ["Sr", 0.7155, 0.7155, 1.851], ["Zn", 0.0, 0.0, 0.0], ["N", 0.5, 0.5, 0.0]], "relaxed_in": "r²SCAN+rVV10"}, "bulk_crystal": {"cell": {"a": 7.64, "b": 12.106, "c": 7.032, "beta": 104.39}, "sites": [["Sr", "4i", 0.2408, 0, 0.6807], ["Sr", "8j", 0.1707, 0.3478, 0.742], ["Zn", "2a", 0, 0, 0], ["N", "2d", 0, 0.5, 0.5]], "relaxed_in": "r²SCAN+rVV10", "starting_structure": "a calculated one from the Alexandria database"}}, "ground_state": {"method": "r²SCAN+rVV10", "program": "dft", "energy_above_hull_meV_per_atom": 71, "magnetic_order": "ferromagnetic", "kind_of_order_is_decided_in_this_method": false}, "notes_on_the_results": {"notes": ["Those differ slightly, which adds to the error of any difference between the runs, and can by itself fail a check.", "As the free layer relaxes it breaks or forms bonds (Sr–Sr goes from 5.20 to 4.40 Å), so it's no longer the crystal's layer. So the relaxed layer's figures are unreliable, and none is given as a value. Its structure is given as its runs left it.", "The crystal's moments died in the free layer, and its values are without them. But its runs passed through a lower state on the way, so it may well be magnetic, and no order is given.", "The shortest contact between the crystal's layers is Sr–Sr, which may be partly a chemical bond, unlike those in the van der Waals crystals of our tests.", "The remaining notes are on the crystal's structure and ground state.", "The magnetic order is undecided, since a rougher run with opposed spins, which are slight within the atomic spheres, ended near or below parallel spins and wasn't followed up. DFT often gives a metal weak moments that the real one lacks, so this one's may not be real."]}, "run_times": {"this_property": ["r²SCAN+rVV10 single point, 7 runs (8 atoms, 704 k-points, spin-polarised): 1.9 to 2.4 min each on 16 vCPUs (AMD EPYC), summing to 15 min.", "r²SCAN+rVV10 single point (8 atoms, 64 k-points, spin-polarised, cell with vacuum): 9.9 min on 16 vCPUs (AMD EPYC).", "r²SCAN+rVV10 single point (8 atoms, 64 k-points, cell with vacuum): 48 s on 4 vCPUs (AMD EPYC).", "r²SCAN+rVV10 relaxation in a fixed cell, 6 runs (8 atoms, 64 k-points, cell with vacuum): from 83 s (4 steps) to 8.8 min (spin-polarised, 6 steps) on 16 vCPUs (AMD EPYC), summing to 21 min.", "r²SCAN+rVV10 relaxation in a fixed cell, 4 runs (8 atoms, 64 k-points, cell with vacuum): from 14 s (2 steps) to 19 s (4 steps) on 16 vCPUs (AMD EPYC), summing to 67 s.", "r²SCAN+rVV10 single point with band energies (8 atoms, 64 k-points, bands at 59 k-points, cell with vacuum): 28 s on 16 vCPUs (AMD EPYC).", "Together these used 13 vCPU-hours."]}}